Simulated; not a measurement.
{"material": "amorphous SiO₂/largely crystalline HfO₂ with an oxide layer of 50% Ce and 50% Zr", "family": "dipole layers between amorphous silica and largely crystalline hafnia", "design": {"dopant": "Ce", "codopant": "Zr", "share": 50}, "added_cations_1e14_per_cm2": {"Ce": 3.63, "Zr": 3.63}, "method": "Learned potentials made this structure. NEP89 quenched the two films, and PET-MAD relaxed them, and then, with every mass set to 25 u, melted the middle of the stack at 5000 K, held it at 3200 K for 4.5 ps, cooled it to 1400 K in 9 ps and then to 100 K, and relaxed it. r²SCAN at 500 eV (PAW, Γ point, dipole correction) then relaxed it for up to 12 steps, towards 0.12 eV/Å. Atoms tagged 0 stayed where the potentials put them, and those tagged 2 moved as one body. The undoped stacks' and crystalline oxides' values were calculated beforehand in the DFT code, with the same PAW files. A threshold shift is the vacuum step of a blank, which is the same stack with a layer of HfO₂, less this stack's.", "check_against_measurements": "This method missed its check: for six elements, differences between mean shifts were 0.32 V off, where 0.25 was allowed and predicting no change gives 0.44. That supports a large change's direction, and not its size. The other quantities are unchecked. No measured shift was compared for Ce. No measured shift was compared for Zr.", "limits": "There is no silicon channel, gate metal or fixed charge, and the layer was put at the interface by hand. The potentials have no explicit long-range electrostatics. PET-MAD's energies favour large dipoles more than r²SCAN's do, so it probably exaggerates differences between layers. The slab's free faces can set its gap. The melt's height is fixed by an assumed volume for each oxide, which the added thickness mostly repeats.", "note": "This is one small glass. Its step scatters from glass to glass by 0.6 to 1.2 V, depending on the layer, so only the mean of many is a prediction. A state's shares are as the DFT code divides it among the atoms, and another division would give other shares.", "zero_of_the_shifts": "The blank only adds HfO₂ to HfO₂, which should shift nothing, yet its vacuum step lies 0.26 ± 0.05 V from that of the stack with no layer, for an unknown cause. So the zero of these shifts is unsure by about that much, and those from the blank were mostly more negative than the measured ones.", "threshold_shift_of_all_cells_V": {"mean": -0.404, "standard_error": 0.06, "cells": 124, "mean_from_the_stack_with_no_layer": -0.144}, "r2SCAN": {"vacuum_step_hafnia_less_silica_eV": -1.744, "slab_gap_eV": 1.648, "highest_filled_state_shares": {"Si": 0.0, "O": 0.95, "Hf": 0.04, "Ce": 0.01, "Zr": 0.0}, "lowest_empty_state_shares": {"Si": 0.0, "O": 0.04, "Hf": 0.0, "Ce": 0.96, "Zr": 0.0}, "threshold_shift_V": 0.271, "largest_force_left_eV_per_angstrom": 0.11, "dopants": {"Ce": {"effective_coordination_number": 5.09, "oxygen_bond_angstrom": 2.251, "share_of_its_oxygens_on_Si": 0.0, "share_of_its_oxygens_on_Hf": 0.69}, "Zr": {"effective_coordination_number": 5.22, "oxygen_bond_angstrom": 2.066, "share_of_its_oxygens_on_Si": 0.3, "share_of_its_oxygens_on_Hf": 0.5}}, "Si_O_Si_bridges": 42, "oxygens_on_one_Si": 12, "O_O_bonds": 0}, "structure_from_the_learned_potentials": {"cell_angstrom": [10.5, 10.5, 29.0], "elements": "Si Si O O O O O Si O O Si O O O Si O O O Si O O Si Si O O O O Si O O O O Si O Si O Si O Si O O O O O Si O Si Si Si O O Si Si O O O O O O Si O O O O O Si O Si Si O Si O O O O Hf O Hf Hf Hf O O O O O O Hf Hf Hf O O O Hf Hf Hf O O O O O Hf O O O O Hf Hf O O Hf O Hf O O O Hf Hf O O O Hf Hf O O Hf O Hf Hf O Hf O Hf O O O O O O O O O O O O O Ce O O Zr O O O O O O O Ce Ce O O Ce O Zr Zr O O Zr O", "tags": "000111010100000011001001000110110001111011011111100000000101101100010110222122122112112112122112112122221111222212121212121111222122111111112222111111111111111111111111", "positions_angstrom": [[7.484, 8.54, 6.188], [7.099, 0.85, 6.176], [1.597, 6.34, 5.845], [5.314, 10.136, 11.691], [6.732, 6.578, 11.759], [0.226, 9.12, 11.262], [4.735, 9.194, 8.854], [1.832, 9.088, 11.541], [6.748, 2.186, 5.31], [0.169, 3.338, 11.434], [2.865, 2.581, 6.313], [6.34, 3.605, 7.42], [8.898, 7.745, 6.234], [1.711, 3.65, 5.876], [1.023, 4.974, 6.487], [5.766, 0.5, 7.076], [7.724, 9.737, 16.252], [3.273, 0.25, 17.18], [5.43, 6.338, 5.951], [4.28, 2.982, 5.672], [7.105, 1.536, 11.877], [6.027, 9.98, 8.326], [9.657, 0.68, 8.006], [7.016, 4.58, 14.615], [5.428, 6.012, 7.566], [2.886, 7.628, 7.802], [1.308, 4.886, 8.089], [5.775, 5.47, 11.096], [4.372, 6.172, 10.692], [9.919, 5.189, 6.295], [6.674, 0.307, 9.541], [8.697, 7.865, 13.782], [6.574, 5.019, 8.203], [10.076, 2.051, 8.801], [5.82, 3.424, 5.879], [1.702, 1.797, 10.065], [6.772, 0.14, 11.152], [5.532, 4.242, 12.144], [6.248, 9.586, 16.823], [6.456, 7.503, 5.522], [4.136, 1.559, 10.364], [1.746, 6.233, 10.198], [7.07, 8.876, 7.736], [4.383, 6.252, 19.622], [9.769, 4.701, 11.701], [6.454, 4.817, 9.771], [0.55, 5.852, 9.203], [4.06, 0.704, 11.782], [9.504, 10.0, 10.742], [3.097, 2.569, 7.912], [2.08, 8.963, 5.716], [1.762, 10.338, 6.546], [2.645, 7.499, 6.198], [8.332, 1.097, 7.196], [2.472, 10.2, 7.99], [7.482, 9.965, 5.376], [10.321, 6.966, 8.246], [2.556, 8.709, 10.164], [4.007, 6.961, 5.508], [2.964, 5.399, 10.879], [2.602, 10.473, 11.976], [2.395, 1.121, 5.792], [9.473, 10.014, 9.114], [3.149, 3.983, 10.12], [0.201, 0.15, 6.876], [9.241, 6.435, 7.124], [7.943, 5.784, 7.816], [0.166, 2.112, 10.338], [3.154, 8.936, 8.724], [9.898, 1.005, 11.223], [3.062, 2.489, 9.545], [5.884, 4.93, 5.224], [5.724, 4.123, 21.76], [5.727, 7.624, 21.753], [8.252, 0.63, 21.954], [2.814, 7.647, 19.496], [8.249, 7.628, 21.951], [4.468, 0.624, 23.337], [6.792, 3.067, 13.056], [9.718, 4.126, 23.349], [2.998, 7.62, 21.944], [10.487, 8.366, 18.502], [4.847, 2.036, 19.675], [0.477, 0.636, 21.756], [6.062, 4.218, 18.255], [3.026, 7.497, 14.936], [4.469, 4.122, 23.343], [6.143, 3.718, 16.197], [5.933, 7.614, 19.621], [5.758, 2.376, 23.717], [9.801, 2.263, 14.755], [0.474, 4.124, 21.766], [9.718, 7.627, 23.338], [4.804, 4.168, 19.728], [0.99, 4.169, 19.48], [3.318, 2.37, 23.772], [8.69, 0.474, 18.886], [9.628, 5.446, 19.156], [0.509, 9.378, 23.7], [7.06, 9.295, 20.14], [1.886, 9.374, 22.233], [0.476, 7.622, 21.756], [3.002, 0.627, 21.947], [3.319, 9.372, 23.758], [1.764, 5.961, 20.152], [10.354, 10.033, 19.566], [8.098, 4.114, 19.015], [1.829, 9.422, 20.136], [8.568, 5.882, 23.771], [9.721, 0.628, 23.341], [5.729, 0.634, 21.758], [1.882, 2.374, 22.246], [0.491, 7.477, 15.721], [5.757, 9.375, 23.705], [1.326, 2.558, 16.427], [7.134, 5.876, 22.242], [6.721, 0.724, 19.581], [8.249, 4.127, 21.963], [4.363, 8.919, 19.706], [3.319, 5.877, 23.769], [10.28, 6.609, 17.631], [7.136, 9.378, 22.241], [2.9, 7.773, 17.542], [5.105, 9.623, 15.639], [9.138, 8.506, 15.525], [9.906, 2.994, 18.832], [4.467, 7.621, 23.332], [1.882, 5.871, 22.245], [8.571, 9.377, 23.769], [4.635, 7.235, 15.974], [0.508, 5.878, 23.717], [7.134, 2.378, 22.248], [5.952, 8.108, 17.541], [8.054, 9.634, 11.363], [7.368, 2.569, 20.142], [4.254, 2.706, 16.296], [6.999, 5.816, 20.077], [8.303, 4.293, 12.29], [0.832, 0.507, 18.256], [1.791, 2.378, 20.181], [8.57, 2.376, 23.776], [5.758, 5.875, 23.709], [0.51, 2.374, 23.72], [2.998, 4.123, 21.96], [7.987, 3.285, 17.114], [1.149, 2.455, 14.196], [3.081, 3.933, 18.721], [1.925, 7.998, 12.684], [4.368, 1.033, 15.158], [9.833, 5.315, 10.174], [1.92, 4.544, 14.835], [2.63, 5.248, 12.437], [4.551, 5.263, 16.281], [5.965, 0.34, 17.815], [4.332, 1.597, 13.116], [6.252, 2.135, 14.858], [1.871, 9.333, 16.167], [3.117, 0.83, 19.164], [8.63, 6.89, 16.647], [2.436, 0.647, 14.726], [9.762, 1.721, 17.015], [10.38, 5.635, 12.868], [1.635, 6.363, 13.757], [2.717, 4.135, 16.64], [1.154, 5.111, 17.568], [10.406, 10.122, 15.785], [7.462, 6.351, 13.562], [6.044, 7.137, 14.648]]}, "structure_after_r2SCAN": {"cell_angstrom": [10.5, 10.5, 29.0], "elements": "Si Si O O O O O Si O O Si O O O Si O O O Si O O Si Si O O O O Si O O O O Si O Si O Si O Si O O O O O Si O Si Si Si O O Si Si O O O O O O Si O O O O O Si O Si Si O Si O O O O Hf O Hf Hf Hf O O O O O O Hf Hf Hf O O O Hf Hf Hf O O O O O Hf O O O O Hf Hf O O Hf O Hf O O O Hf Hf O O O Hf Hf O O Hf O Hf Hf O Hf O Hf O O O O O O O O O O O O O Ce O O Zr O O O O O O O Ce Ce O O Ce O Zr Zr O O Zr O", "tags": "000111010100000011001001000110110001111011011111100000000101101100010110222122122112112112122112112122221111222212121212121111222122111111112222111111111111111111111111", "positions_angstrom": [[7.484, 8.54, 6.188], [7.099, 0.85, 6.176], [1.597, 6.34, 5.845], [5.356, 10.223, 11.761], [6.89, 6.706, 11.598], [0.258, 9.132, 11.278], [4.735, 9.194, 8.854], [1.864, 9.129, 11.566], [6.748, 2.186, 5.31], [0.277, 3.323, 11.402], [2.865, 2.581, 6.313], [6.34, 3.605, 7.42], [8.898, 7.745, 6.234], [1.711, 3.65, 5.876], [1.023, 4.974, 6.487], [5.766, 0.5, 7.076], [8.061, 9.649, 16.075], [3.706, 0.138, 16.991], [5.43, 6.338, 5.951], [4.28, 2.982, 5.672], [7.143, 1.627, 11.758], [6.027, 9.98, 8.326], [9.657, 0.68, 8.006], [7.291, 4.546, 14.559], [5.428, 6.012, 7.566], [2.886, 7.628, 7.802], [1.308, 4.886, 8.089], [5.879, 5.594, 11.034], [4.478, 6.252, 10.561], [9.919, 5.189, 6.295], [6.682, 0.291, 9.541], [8.982, 7.688, 13.744], [6.574, 5.019, 8.203], [10.076, 2.051, 8.801], [5.82, 3.424, 5.879], [1.752, 1.805, 10.042], [6.807, 0.181, 11.145], [5.684, 4.477, 12.217], [6.587, 9.508, 16.643], [6.456, 7.503, 5.522], [4.186, 1.589, 10.341], [1.828, 6.284, 10.131], [7.07, 8.876, 7.736], [4.904, 6.186, 19.474], [9.931, 4.694, 11.696], [6.488, 4.783, 9.769], [0.598, 5.882, 9.186], [4.092, 0.778, 11.771], [9.535, 10.016, 10.756], [3.097, 2.569, 7.912], [2.08, 8.963, 5.716], [1.762, 10.338, 6.546], [2.645, 7.499, 6.198], [8.332, 1.097, 7.196], [2.472, 10.2, 7.99], [7.482, 9.965, 5.376], [10.321, 6.966, 8.246], [2.588, 8.74, 10.191], [4.007, 6.961, 5.508], [3.079, 5.469, 10.767], [2.623, 10.55, 11.959], [2.395, 1.121, 5.792], [9.483, 10.022, 9.129], [3.225, 4.013, 10.079], [0.201, 0.15, 6.876], [9.241, 6.435, 7.124], [7.943, 5.784, 7.816], [0.214, 2.104, 10.308], [3.154, 8.936, 8.724], [9.962, 1.015, 11.22], [3.104, 2.513, 9.527], [5.884, 4.93, 5.224], [6.273, 4.044, 21.565], [6.276, 7.544, 21.559], [8.801, 0.55, 21.759], [3.336, 7.574, 19.364], [8.798, 7.548, 21.756], [5.017, 0.544, 23.142], [6.905, 3.14, 12.957], [10.266, 4.046, 23.154], [3.547, 7.541, 21.75], [10.938, 8.326, 18.443], [5.32, 1.976, 19.523], [1.026, 0.557, 21.561], [6.498, 4.17, 18.145], [3.321, 7.411, 14.834], [5.018, 4.042, 23.148], [6.498, 3.616, 16.113], [6.471, 7.528, 19.429], [6.307, 2.296, 23.522], [10.241, 2.133, 14.587], [1.022, 4.044, 21.571], [10.267, 7.547, 23.143], [5.207, 4.09, 19.59], [1.453, 4.073, 19.336], [3.867, 2.29, 23.577], [9.171, 0.405, 18.674], [10.11, 5.336, 19.108], [1.058, 9.298, 23.505], [7.592, 9.209, 19.939], [2.435, 9.294, 22.038], [1.024, 7.543, 21.561], [3.551, 0.547, 21.752], [3.868, 9.292, 23.563], [2.277, 5.876, 19.962], [10.858, 10.033, 19.426], [8.551, 4.034, 18.854], [2.354, 9.376, 19.942], [9.117, 5.802, 23.576], [10.27, 0.548, 23.146], [6.277, 0.554, 21.563], [2.431, 2.294, 22.051], [0.805, 7.322, 15.654], [6.306, 9.295, 23.51], [1.749, 2.458, 16.207], [7.683, 5.796, 22.048], [7.219, 0.63, 19.394], [8.798, 4.047, 21.768], [4.883, 8.853, 19.542], [3.868, 5.797, 23.574], [10.705, 6.554, 17.624], [7.685, 9.298, 22.046], [3.325, 7.703, 17.415], [5.465, 9.58, 15.454], [9.44, 8.339, 15.477], [10.378, 2.925, 18.625], [5.015, 7.541, 23.138], [2.43, 5.791, 22.05], [9.119, 9.297, 23.574], [4.929, 7.133, 15.877], [1.057, 5.799, 23.522], [7.683, 2.298, 22.053], [6.309, 8.03, 17.351], [8.085, 9.687, 11.405], [7.884, 2.47, 19.951], [4.611, 2.607, 16.277], [7.553, 5.778, 19.885], [8.431, 4.338, 12.215], [1.311, 0.426, 18.053], [2.302, 2.259, 19.989], [9.119, 2.296, 23.582], [6.306, 5.795, 23.514], [1.059, 2.294, 23.525], [3.547, 4.043, 21.765], [8.375, 3.141, 16.965], [1.579, 2.393, 13.978], [3.512, 3.879, 18.564], [1.965, 8.091, 12.764], [4.657, 0.955, 15.105], [9.932, 5.353, 10.203], [2.31, 4.451, 14.668], [2.815, 5.347, 12.333], [4.912, 5.167, 16.171], [6.35, 0.252, 17.672], [4.3, 1.747, 13.077], [6.483, 2.081, 14.694], [2.181, 9.247, 16.019], [3.64, 0.72, 18.977], [8.981, 6.854, 16.775], [2.732, 0.467, 14.647], [10.183, 1.63, 16.824], [10.6, 5.534, 12.889], [1.842, 6.343, 13.732], [3.09, 4.063, 16.489], [1.544, 5.017, 17.419], [10.707, 9.962, 15.703], [7.645, 6.304, 13.384], [6.294, 7.09, 14.517]]}, "run_times": ["melt and quench of 2 cells with the learned potential PET-MAD, 64 runs (168 atoms): 3,961 to 6,236 s each on 4 vCPUs (AMD EPYC, Intel Xeon).", "r²SCAN relaxation, 126 runs (168 atoms): 419 to 7,261 s each on 16 vCPUs (AMD EPYC, Intel Xeon).", "HSE06 single point, 4 runs (168 atoms): 572 to 2,660 s each on 16 vCPUs (AMD EPYC, Intel Xeon).", "r²SCAN relaxation, with no result as it passed its time limit: 21,604 s on 16 vCPUs (AMD EPYC)."]}